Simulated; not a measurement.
{"formula": "Y2PdAu3Ga4", "space_group": "P-4m2", "property": "plasma frequency and Fermi velocity", "method": {"name": "r²SCAN", "program": "The DFT code and BoltzTraP2 26.3.1", "known_error": "In our tests on 28 metals, its plasma frequencies missed the measured ones by 13% in the median and were mostly too high, most of all in the magnets Fe and FeSn, at 1.7 and 2.6 times the measured."}, "notes": ["BoltzTraP2 interpolated the bands from 693 irreducible k-points. The sums over the Fermi surface are at 300 K, without spin–orbit coupling. The plasma frequency is Drude's, unscreened. All electrons are taken to have one mean free path λ, which isn't calculated. Correlations that make electrons heavier are left out."], "structure": {"cell": {"a": 4.232, "c": 10.736}, "sites": [["Y", "2g", 0, 0.5, 0.2464], ["Pd", "1a", 0, 0, 0], ["Au", "1b", 0.5, 0.5, 0], ["Au", "2g", 0, 0.5, 0.6395], ["Ga", "1c", 0.5, 0.5, 0.5], ["Ga", "1d", 0, 0, 0.5], ["Ga", "2g", 0, 0.5, 0.8702]], "relaxed_in": "r²SCAN", "starting_structure": "a calculated one from the Alexandria database"}, "values": {"plasma_frequency_eV": 5.21, "rms_fermi_velocity_1e5_m_per_s": 6.65, "resistivity_times_mean_free_path_1e-16_ohm_m2": 12.4, "lowest_plasma_frequency_eV": 4.48, "highest_plasma_frequency_eV": 5.54, "resistivity_times_mean_free_path_along_best_axis_1e-16_ohm_m2": 10.8, "resistivity_times_mean_free_path_along_worst_axis_1e-16_ohm_m2": 17.8}, "ground_state": {"method": "r²SCAN", "program": "dft", "energy_above_hull_meV_per_atom": 23, "magnetic_order": "none"}, "notes_on_the_results": {"notes": ["The plasma frequency is 5.54 eV in the ab plane and 4.48 along c, with a root mean square of 5.21. On their own k-mesh, these sums have 0.45 states per eV and atom at the Fermi level.", "The resistivity times λ is 10.8 × 10⁻¹⁶ Ω m² in the ab plane and 17.8 along c, with a harmonic mean of 12.4."]}, "run_times": {"this_property": ["r²SCAN single point with band energies (10 atoms, 256 k-points, bands at 50 k-points): 24 s on 4 vCPUs (AMD EPYC).", "r²SCAN single point with band energies, 6 runs (10 atoms, 256 k-points): from 13 s (bands at 115 k-points) to 31 s (bands at 693 k-points) on 16 vCPUs (AMD EPYC), summing to 2.5 min.", "BoltzTraP2, band interpolation and Boltzmann transport, 4 runs (10 atoms, 7 bands): from 7 s (115 irreducible k-points) to 13 s (693 irreducible k-points) on 4 vCPUs (AMD EPYC), summing to 40 s.", "Together these used 44 vCPU-minutes."]}}